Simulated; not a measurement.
{"formula": "ZrIr6Ga5", "space_group": "Cmmm", "property": "optical response and colour of a metal", "method": {"name": "r²SCAN", "program": "dft", "known_error": "In our tests on 21 metals, its reflectance near 633 nm missed the measured one by 4 percentage points in the median, but by 19 to 28 in copper, TiN and AuAl₂, and in an earlier test by 38 in VN."}, "notes": ["The spectrum is that of independent particles, without local fields or spin–orbit coupling. The free electrons' damping isn't calculated, but taken as 0.1 eV. The transitions between bands are smeared by 0.1 eV, and their lifetimes, which would smooth peaks and dips, are left out.", "A reflectance is a flat surface's at normal incidence, and the colour is that of its mirror reflection in daylight. They and ε are means over polarisations. The film is free-standing and has that mean ε, and the sunlight is AM1.5G. The sphere is far smaller than the wavelength, and a value for a range is a mean over photon energy.", "The lowest plasmon is taken as the first energy at which ε₁ rises through zero with an ε₂ under 2, or under 5 if that zero is sharp. The strongest peak of energy loss can lie far higher. Over 8 eV ε₁ often grazes zero, so the plasmon can be many eV wide, and another zero could have counted. Its energy hasn't been tested against measurement."], "values": {"unscreened_plasma_energy_of_free_electrons_eV": 4.84, "least_unscreened_plasma_energy_over_polarisations_eV": 3.95, "polarisation_of_plasmon_and_onset": "along c", "lowest_plasmon_eV": 20.08, "interband_onset_eV": null, "reflectance_percent": {"450 nm": 46, "550 nm": 48, "633 nm": 51, "650 nm": 52}, "permittivity_at_633_nm": {"ε1": 5.3, "ε2": 16}, "interband_ε2": {"0.5 eV": 40, "0.75 eV": 31, "1 eV": 31, "1.25 eV": 19, "1.5 eV": 16, "2 eV": 16, "3 eV": 16, "5 eV": 10}, "colour_CIELAB": {"L*": 75, "a*": 2, "b*": 3, "C*": 3}, "sunlight_absorbed_by_an_opaque_piece_percent": 46, "daylight_through_a_10_nm_film_percent": 28, "width_of_hyperbolic_range_eV": 0.0, "absorption_of_a_small_sphere_in_water_um2_per_um3": {"400 to 700 nm": 12, "700 to 1350 nm": 5.6}, "mean_interband_ε2_from_800_to_2500_nm": 26}, "structure": {"cell": {"a": 4.15, "b": 12.463, "c": 6.743}, "sites": [["Zr", "2a", 0, 0, 0], ["Ir", "4l", 0, 0.5, 0.2689], ["Ir", "8n", 0, 0.1703, 0.2578], ["Ga", "2d", 0, 0, 0.5], ["Ga", "4i", 0, 0.3325, 0], ["Ga", "4j", 0, 0.3347, 0.5]], "relaxed_in": "r²SCAN", "starting_structure": "a calculated one from the Alexandria database"}, "ground_state": {"method": "r²SCAN", "program": "dft", "energy_above_hull_meV_per_atom": 50, "magnetic_order": "none"}, "notes_on_the_results": {"notes": ["The free electrons' plasma energy is 4.84 eV (4.4 along a, 4.0 along b and 6.0 along c). The plasmon is given for light polarised along c, where the crystal conducts best. That polarisation's ε₁ first rises through zero at 2.57 eV, but with an ε₂ of 11 that is too damped to count as a plasmon. The lowest zero that is sharp, or has little loss, is the plasmon at 20.08 eV.", "For light polarised along c, the ε₂ of the transitions between bands is already over 1 at 0.3 eV, the lowest energy that is looked at, so no onset is given. A clear window, in which it stays under 1 just above the plasmon, is looked for only where the plasmon lies under 5 eV.", "At 633 nm, by axis, ε is 12 + 15i along a, 13 + 19i along b and −8.8 + 14i along c. Depending on the polarisation, it reflects 44% along a, 47% along b and 63% along c, a contrast of 20 points by the unrounded values.", "Between 0.5 and 5 eV, a small sphere of it in water absorbs with its most prominent peak at 1.15 eV, where its cross-section for each volume is 6.8 μm² per μm³ and ε is 0.23 + 10i for the polarisation that absorbs most. By 5 eV that cross-section has risen further, to 42. The sphere's plasmon needs ε₁ near −3.5 and a small ε₂.", "From 1.15 eV to 2.56 eV, ε₁ is negative for one polarisation and positive for another, and that is the widest of several such stretches. But to count as hyperbolic it has to be larger in size than ε₂ in both, and no such range is 0.05 eV wide. Within that stretch it comes nearest at 1.64 eV, where ε is 11 + 13i along a, 14 + 15i along b and −17 + 21i along c."]}, "run_times": {"this_property": ["r²SCAN single point with independent-particle optics (12 atoms, 384 k-points, 181 bands, k·p interpolation between the k-points): 3.6 min on 4 vCPUs (Intel Xeon)."]}}